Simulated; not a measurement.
{"formula": "FrEuCl3", "space_group": "P4/mbm", "property": "Mössbauer parameters", "of": {"nucleus": "151Eu"}, "method": {"name": "r²SCAN+rVV10", "program": "dft", "known_error": "In our tests its isomer shifts missed 26 measured ones by 1.3 mm/s on average, of a range of 14."}, "notes": ["The parameters are for atoms at rest. Velocities are for the γ ray of 21.54 keV. The coupling is eQVzz, for the ground level's tabulated quadrupole moment Q of +903 mb (Stone, IAEA, INDC(NDS)-0833, 2021).", "The isomer shift is against EuF₃, from the density at the nucleus by a straight line that is fitted to the measured shifts of 26 sites. It spreads the shifts of Eu(II) about half as widely again as they are measured. For Eu(III) it has held only in oxides and a fluoride. Beside Cl and Br, r²SCAN left that ion partly divalent, and its shift 4 mm/s too low. We haven't compared this nucleus's calculated couplings with measured ones.", "Spin–orbit coupling is left out, which can move the gradients at and beside Eu. In our tests it moved some heavy elements' by next to nothing, and Bi's in Bi₂Se₃ by over half.", "The gradients are those of the magnetic state, whose order, uneven filling of the orbitals or slight distortion can give a site a gradient or an asymmetry that the structure's symmetry forbids.", "The remaining notes are on the crystal's structure and ground state.", "Nearly all the compounds of Fr from which the hull is built are copies of like elements' compounds, so a missing competing phase is likelier than usual.", "r²SCAN can make the volume of a compound of divalent Eu 5% too small.", "r²SCAN puts europium's filled 4f states too high, so the real gap may be much wider than r²SCAN's.", "With spin–orbit coupling a gap in r²SCAN+rVV10 is usually too narrow, so it needn't be nearer the real one than the gap without.", "r²SCAN+rVV10 can choose the wrong magnetic order, or give one to a crystal that really has none."], "values": {"sites": {"Eu": {"isomer_shift_mm_per_s": -13.4, "quadrupole_coupling_mm_per_s": 1.7, "Vzz_1e21_V_per_m2": 1.35, "asymmetry": 0, "Vzz_axis": "along c (towards a neighbouring Cl)"}}}, "structure": {"cell": {"a": 7.832, "c": 5.655}, "sites": [["Fr", "2c", 0, 0.5, 0.5], ["Eu", "2a", 0, 0, 0], ["Cl", "2b", 0, 0, 0.5], ["Cl", "4g", 0.2066, 0.7066, 0]], "relaxed_in": "r²SCAN+rVV10", "starting_structure": "a guess, made by putting other elements into another crystal's structure, with its cell estimated from like compounds, by learned potentials and a fit to DFT's volumes"}, "ground_state": {"method": "r²SCAN+rVV10", "program": "dft", "energy_above_hull_meV_per_atom": 0, "magnetic_order": "ferromagnetic"}, "notes_on_the_results": {"notes": ["No hyperfine field is given, since in our tests at Eu and Gd its contact part was 3 to 8 times the whole measured field."]}, "run_times": {"this_property": ["r²SCAN+rVV10 single point with electric field gradients (10 atoms, 128 k-points, spin-polarised): 2.2 min on 4 vCPUs (Intel Xeon)."]}}